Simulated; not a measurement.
{"material": "InAs/CdSe₀.₉₃₇₅Te₀.₀₆₂₅ on InAs(110)", "family": "junctions between semiconductors of different families", "design": {"substrate": "InAs", "face": "110", "first": "InAs", "second": "CdSe0.9375Te0.0625"}, "junction": "InAs/CdSe₀.₉₃₇₅Te₀.₀₆₂₅ on InAs(110)", "substrate": "InAs", "face": "110", "method": "VASP. Each layer is strained to the substrate's lattice and relaxed in r²SCAN+rVV10. Its band edges are HSE06's, plus the shift that spin–orbit coupling gives the valence edge in r²SCAN. A superlattice of the two, relaxed in r²SCAN, lines them up. An alloy's conduction edge is the centre of its lowest unfolded valley. Its valence edge comes from the centre of its cell's three top levels, split again by the standard three-band formula, with its parents' calculated splitting under this strain and the cell's own strength of spin–orbit coupling.", "check_against_measurements": {"summary": "Against 14 measured junctions between families, the barrier for holes missed by 0.38 eV on average and by up to 0.75. Ten have germanium or its tin alloy as one side, six of them from one laboratory, and all ten steps came out too large in size. Only two join a III–V to a II–VI, and both came out about 0.2 eV too small. The other two, with silicon and copper chloride, came out 0.6 eV too small, and silicon-rich layers were left out of these rules after that was seen. Ten were measured on (001), where the offset depends on the interface's make-up, and all were calculated on (110). Barriers for electrons missed by 0.34 on average, their changes were no better than predicting none, and the gaps weren't scored.", "properties": {"barrier for holes": {"bar": "missed, with values 0.38 eV off on average against a bar of 0.34, though its error in a change is 0.17 where predicting no change has 0.49", "least_change_taken_as_resolved": "0.65 eV"}}, "failed": {"barrier for electrons": "an error in a change of 0.34 eV, against a bar of 0.17 and 0.33 for predicting no change"}}, "limits": "The atoms are at rest and the interfaces abrupt. Each layer is taken as coherent and uniform, whether or not it could be grown so. This method's gaps are mostly too small, by up to about 0.3 eV in cubic III–V compounds, 0.5 in cubic II–VI ones and 0.9 in ZnO, so it can close a narrow gap that is really open. Real interfaces between families mix and dope each other, which is left out. Against the centre of the top levels in cells of 256 atoms, in r²SCAN without spin–orbit coupling, an alloy's valence edge was mostly within 0.04 eV, but up to 0.12 too low in alloys of very unlike anions, whose highest, partly localised level lay up to 0.18 above it. The small cell also mixes the valleys, so the conduction edge can lie 0.3 eV above the cell's lowest level, and is then uncertain by about 0.1.", "definition": "A barrier is the step in energy that a carrier meets in passing from the first layer into the second, as the mean of the superlattice's two interfaces. For electrons it is the second layer's conduction edge less the first's, and for holes the first layer's valence edge less the second's.", "barriers_eV": {"HSE06": {"electrons": 0.316, "holes": 0.702}, "HSE06 with spin–orbit coupling": {"electrons": 0.316, "holes": 0.683}}, "alignment_as_calculated": "of type I, with both carriers in the first layer, though its smaller barrier is near enough to zero for the method's error to change the type", "first_layer": {"material": "InAs", "cell": "four atoms", "unstrained_a_by_Vegards_law_A": 6.086, "mean_strain_in_plane_percent": 0.0, "strain_along_growth_axis_percent": -0.0, "mean_tensile_stress_in_plane_GPa": -0.0, "mean_bond_lengths_A": {"In–As": 2.635}, "band_gap_eV": {"HSE06": 0.407, "HSE06 with spin–orbit coupling": 0.3}, "HSE06_valleys_above_conduction_edge_eV": {"Γ": [-0.0], "L": [1.19, 1.19, 1.19, 1.19], "X": [1.74, 1.74, 1.74], "Δ": [1.8, 1.8, 1.8]}, "r2SCAN_splitting_of_top_two_valence_bands_eV": 0.0, "structure_before_relaxing": {"cell_A": [[4.303, 0.0, 0.0], [0.0, 6.086, 0.0], [0.0, 0.0, 4.303]], "symbols": ["In", "As", "In", "As"], "positions_A": [[0.0, 0.0, 1.076], [0.0, 1.522, 3.228], [2.152, 3.043, 3.228], [2.152, 4.564, 1.076]]}, "structure_after_relaxing": {"cell_A": [[4.303, 0.0, 0.0], [0.0, 6.086, 0.0], [0.0, 0.0, 4.303]], "symbols": ["In", "As", "In", "As"], "positions_A": [[0.0, 0.0, 1.076], [0.0, 1.522, 3.228], [2.152, 3.043, 3.228], [2.152, 4.564, 1.076]]}}, "second_layer": {"material": "CdSe0.9375Te0.0625", "cell": "one special quasirandom structure of 32 atoms", "unstrained_a_by_Vegards_law_A": 6.141, "mean_strain_in_plane_percent": -0.9, "strain_along_growth_axis_percent": 0.94, "mean_tensile_stress_in_plane_GPa": -0.7, "mean_bond_lengths_A": {"Cd–Se": 2.644, "Cd–Te": 2.779}, "band_gap_eV": {"HSE06": 1.425, "HSE06 with spin–orbit coupling": 1.299}, "HSE06_valleys_above_conduction_edge_eV": {"Γ": [0.0], "L": [1.85, 1.85, 1.72, 1.72], "X": [2.41, 2.41, 2.35], "Δ": [2.51, 2.51, 2.45]}, "splitting_of_top_two_valence_bands_from_its_parents_under_this_strain_eV": 0.05, "small_cells_own_highest_level_above_the_valence_edge_eV": 0.002, "structure_before_relaxing": {"cell_A": [[8.607, 0.0, 0.0], [0.0, 12.172, 0.0], [0.0, 0.0, 8.732]], "symbols": ["Cd", "Se", "Cd", "Se", "Cd", "Se", "Cd", "Se", "Cd", "Se", "Cd", "Se", "Cd", "Se", "Cd", "Se", "Cd", "Se", "Cd", "Se", "Cd", "Se", "Cd", "Se", "Cd", "Se", "Cd", "Se", "Cd", "Se", "Cd", "Te"], "positions_A": [[0.0, 0.0, 1.091], [0.0, 1.522, 3.274], [2.152, 3.043, 3.274], [2.152, 4.564, 1.091], [0.0, 0.0, 5.457], [0.0, 1.522, 7.64], [2.152, 3.043, 7.64], [2.152, 4.564, 5.457], [0.0, 6.086, 1.091], [0.0, 7.608, 3.274], [2.152, 9.129, 3.274], [2.152, 10.65, 1.091], [0.0, 6.086, 5.457], [0.0, 7.608, 7.64], [2.152, 9.129, 7.64], [2.152, 10.65, 5.457], [4.303, 0.0, 1.091], [4.303, 1.522, 3.274], [6.455, 3.043, 3.274], [6.455, 4.564, 1.091], [4.303, 0.0, 5.457], [4.303, 1.522, 7.64], [6.455, 3.043, 7.64], [6.455, 4.564, 5.457], [4.303, 6.086, 1.091], [4.303, 7.608, 3.274], [6.455, 9.129, 3.274], [6.455, 10.65, 1.091], [4.303, 6.086, 5.457], [4.303, 7.608, 7.64], [6.455, 9.129, 7.64], [6.455, 10.65, 5.457]]}, "structure_after_relaxing": {"cell_A": [[8.607, 0.0, 0.0], [0.0, 12.172, 0.0], [0.0, 0.0, 8.766]], "symbols": ["Cd", "Se", "Cd", "Se", "Cd", "Se", "Cd", "Se", "Cd", "Se", "Cd", "Se", "Cd", "Se", "Cd", "Se", "Cd", "Se", "Cd", "Se", "Cd", "Se", "Cd", "Se", "Cd", "Se", "Cd", "Se", "Cd", "Se", "Cd", "Te"], "positions_A": [[0.006, 0.011, 1.096], [0.013, 1.54, 3.264], [2.152, 3.083, 3.281], [2.152, 4.552, 1.096], [0.092, 0.102, 5.479], [0.013, 1.54, 7.693], [2.152, 3.083, 7.677], [2.152, 4.557, 5.479], [0.007, 6.07, 1.096], [0.024, 7.565, 3.274], [2.152, 9.142, 3.283], [2.152, 10.638, 1.096], [-0.002, 6.094, 5.479], [0.024, 7.565, 7.683], [2.152, 9.142, 7.674], [2.152, 10.63, 5.479], [4.298, 0.011, 1.096], [4.29, 1.54, 3.264], [6.455, 3.059, 3.289], [6.455, 4.548, 1.096], [4.212, 0.102, 5.479], [4.29, 1.54, 7.693], [6.455, 3.059, 7.668], [6.455, 4.553, 5.479], [4.297, 6.07, 1.096], [4.279, 7.565, 3.274], [6.455, 9.052, 3.194], [6.455, 10.649, 1.096], [4.306, 6.094, 5.479], [4.279, 7.565, 7.683], [6.455, 9.052, 7.764], [6.455, 10.637, 5.479]]}}, "superlattice_before_relaxing": {"cell_A": [[8.607, 0.0, 0.0], [0.0, 12.172, 0.0], [0.0, 0.0, 34.746]], "symbols": ["In", "As", "In", "As", "In", "As", "In", "As", "In", "As", "In", "As", "In", "As", "In", "As", "In", "As", "In", "As", "In", "As", "In", "As", "In", "As", "In", "As", "In", "As", "In", "As", "In", "As", "In", "As", "In", "As", "In", "As", "In", "As", "In", "As", "In", "As", "In", "As", "In", "As", "In", "As", "In", "As", "In", "As", "In", "As", "In", "As", "In", "As", "In", "As", "Cd", "Se", "Cd", "Se", "Cd", "Se", "Cd", "Se", "Cd", "Se", "Cd", "Se", "Cd", "Se", "Cd", "Se", "Cd", "Se", "Cd", "Se", "Cd", "Se", "Cd", "Se", "Cd", "Se", "Cd", "Se", "Cd", "Se", "Cd", "Te", "Cd", "Se", "Cd", "Se", "Cd", "Se", "Cd", "Se", "Cd", "Se", "Cd", "Se", "Cd", "Se", "Cd", "Se", "Cd", "Se", "Cd", "Se", "Cd", "Se", "Cd", "Se", "Cd", "Se", "Cd", "Se", "Cd", "Se", "Cd", "Te"], "positions_A": [[8.607, 0.0, 1.076], [8.607, 1.522, 3.228], [2.152, 3.043, 3.228], [2.152, 4.564, 1.076], [8.607, 0.0, 5.379], [8.607, 1.522, 7.531], [2.152, 3.043, 7.531], [2.152, 4.564, 5.379], [8.607, 0.0, 9.683], [8.607, 1.522, 11.834], [2.152, 3.043, 11.834], [2.152, 4.564, 9.683], [8.607, 0.0, 13.986], [8.607, 1.522, 16.138], [2.152, 3.043, 16.138], [2.152, 4.564, 13.986], [8.607, 6.086, 1.076], [8.607, 7.608, 3.228], [2.152, 9.129, 3.228], [2.152, 10.65, 1.076], [8.607, 6.086, 5.379], [8.607, 7.608, 7.531], [2.152, 9.129, 7.531], [2.152, 10.65, 5.379], [8.607, 6.086, 9.683], [8.607, 7.608, 11.834], [2.152, 9.129, 11.834], [2.152, 10.65, 9.683], [8.607, 6.086, 13.986], [8.607, 7.608, 16.138], [2.152, 9.129, 16.138], [2.152, 10.65, 13.986], [4.303, 0.0, 1.076], [4.303, 1.522, 3.228], [6.455, 3.043, 3.228], [6.455, 4.564, 1.076], [4.303, 0.0, 5.379], [4.303, 1.522, 7.531], [6.455, 3.043, 7.531], [6.455, 4.564, 5.379], [4.303, 0.0, 9.683], [4.303, 1.522, 11.834], [6.455, 3.043, 11.834], [6.455, 4.564, 9.683], [4.303, 0.0, 13.986], [4.303, 1.522, 16.138], [6.455, 3.043, 16.138], [6.455, 4.564, 13.986], [4.303, 6.086, 1.076], [4.303, 7.608, 3.228], [6.455, 9.129, 3.228], [6.455, 10.65, 1.076], [4.303, 6.086, 5.379], [4.303, 7.608, 7.531], [6.455, 9.129, 7.531], [6.455, 10.65, 5.379], [4.303, 6.086, 9.683], [4.303, 7.608, 11.834], [6.455, 9.129, 11.834], [6.455, 10.65, 9.683], [4.303, 6.086, 13.986], [4.303, 7.608, 16.138], [6.455, 9.129, 16.138], [6.455, 10.65, 13.986], [0.006, 0.011, 18.31], [0.013, 1.54, 20.478], [2.152, 3.083, 20.494], [2.152, 4.552, 18.31], [0.092, 0.102, 22.693], [0.013, 1.54, 24.907], [2.152, 3.083, 24.891], [2.152, 4.557, 22.693], [0.007, 6.07, 18.31], [0.024, 7.565, 20.488], [2.152, 9.142, 20.497], [2.152, 10.638, 18.31], [8.605, 6.094, 22.693], [0.024, 7.565, 24.897], [2.152, 9.142, 24.888], [2.152, 10.63, 22.693], [4.298, 0.011, 18.31], [4.29, 1.54, 20.478], [6.455, 3.059, 20.503], [6.455, 4.548, 18.31], [4.212, 0.102, 22.693], [4.29, 1.54, 24.907], [6.455, 3.059, 24.882], [6.455, 4.553, 22.693], [4.297, 6.07, 18.31], [4.279, 7.565, 20.488], [6.455, 9.052, 20.408], [6.455, 10.649, 18.31], [4.306, 6.094, 22.693], [4.279, 7.565, 24.897], [6.455, 9.052, 24.977], [6.455, 10.637, 22.693], [0.006, 0.011, 27.076], [0.013, 1.54, 29.244], [2.152, 3.083, 29.26], [2.152, 4.552, 27.076], [0.092, 0.102, 31.459], [0.013, 1.54, 33.673], [2.152, 3.083, 33.657], [2.152, 4.557, 31.459], [0.007, 6.07, 27.076], [0.024, 7.565, 29.254], [2.152, 9.142, 29.263], [2.152, 10.638, 27.076], [8.605, 6.094, 31.459], [0.024, 7.565, 33.663], [2.152, 9.142, 33.654], [2.152, 10.63, 31.459], [4.298, 0.011, 27.076], [4.29, 1.54, 29.244], [6.455, 3.059, 29.269], [6.455, 4.548, 27.076], [4.212, 0.102, 31.459], [4.29, 1.54, 33.673], [6.455, 3.059, 33.648], [6.455, 4.553, 31.459], [4.297, 6.07, 27.076], [4.279, 7.565, 29.254], [6.455, 9.052, 29.174], [6.455, 10.649, 27.076], [4.306, 6.094, 31.459], [4.279, 7.565, 33.663], [6.455, 9.052, 33.743], [6.455, 10.637, 31.459]]}, "superlattice_after_relaxing": {"cell_A": [[8.607, 0.0, 0.0], [0.0, 12.172, 0.0], [0.0, 0.0, 34.746]], "symbols": ["In", "As", "In", "As", "In", "As", "In", "As", "In", "As", "In", "As", "In", "As", "In", "As", "In", "As", "In", "As", "In", "As", "In", "As", "In", "As", "In", "As", "In", "As", "In", "As", "In", "As", "In", "As", "In", "As", "In", "As", "In", "As", "In", "As", "In", "As", "In", "As", "In", "As", "In", "As", "In", "As", "In", "As", "In", "As", "In", "As", "In", "As", "In", "As", "Cd", "Se", "Cd", "Se", "Cd", "Se", "Cd", "Se", "Cd", "Se", "Cd", "Se", "Cd", "Se", "Cd", "Se", "Cd", "Se", "Cd", "Se", "Cd", "Se", "Cd", "Se", "Cd", "Se", "Cd", "Se", "Cd", "Se", "Cd", "Te", "Cd", "Se", "Cd", "Se", "Cd", "Se", "Cd", "Se", "Cd", "Se", "Cd", "Se", "Cd", "Se", "Cd", "Se", "Cd", "Se", "Cd", "Se", "Cd", "Se", "Cd", "Se", "Cd", "Se", "Cd", "Se", "Cd", "Se", "Cd", "Te"], "positions_A": [[8.61, 0.002, 1.147], [8.605, 1.61, 3.227], [2.152, 3.126, 3.242], [2.152, 4.608, 1.086], [8.608, 0.084, 5.38], [8.608, 1.605, 7.532], [2.152, 3.126, 7.542], [2.152, 4.646, 5.392], [8.607, 0.082, 9.683], [8.607, 1.606, 11.832], [2.152, 3.128, 11.842], [2.152, 4.647, 9.691], [8.607, 0.097, 13.991], [8.605, 1.559, 16.168], [2.152, 3.033, 16.051], [2.152, 4.659, 13.989], [8.61, 6.08, 1.172], [8.604, 7.708, 3.233], [2.152, 9.226, 3.224], [2.152, 10.691, 1.044], [8.607, 6.169, 5.377], [8.607, 7.688, 7.531], [2.152, 9.21, 7.538], [2.152, 10.732, 5.387], [8.607, 6.167, 9.682], [8.608, 7.69, 11.831], [2.152, 9.213, 11.845], [2.152, 10.733, 9.69], [8.608, 6.183, 13.992], [8.604, 7.657, 16.16], [2.152, 9.133, 16.068], [2.152, 10.747, 13.995], [4.3, 0.002, 1.147], [4.306, 1.61, 3.227], [6.455, 3.136, 3.225], [6.455, 4.607, 1.054], [4.303, 0.084, 5.38], [4.303, 1.605, 7.532], [6.455, 3.125, 7.538], [6.455, 4.646, 5.386], [4.303, 0.082, 9.683], [4.303, 1.606, 11.832], [6.455, 3.128, 11.845], [6.455, 4.647, 9.69], [4.303, 0.097, 13.991], [4.305, 1.559, 16.168], [6.455, 3.042, 16.067], [6.455, 4.66, 13.996], [4.3, 6.08, 1.172], [4.306, 7.708, 3.233], [6.455, 9.235, 3.256], [6.455, 10.695, 1.084], [4.303, 6.169, 5.377], [4.303, 7.688, 7.531], [6.455, 9.207, 7.549], [6.455, 10.738, 5.411], [4.303, 6.167, 9.682], [4.303, 7.69, 11.831], [6.455, 9.21, 11.837], [6.455, 10.735, 9.692], [4.303, 6.183, 13.992], [4.306, 7.657, 16.16], [6.455, 9.138, 16.04], [6.455, 10.75, 13.975], [0.005, 0.001, 18.259], [0.018, 1.459, 20.486], [2.152, 3.009, 20.476], [2.152, 4.495, 18.274], [0.087, 0.022, 22.697], [0.013, 1.462, 24.908], [2.152, 3.008, 24.879], [2.152, 4.479, 22.677], [0.002, 6.076, 18.229], [0.026, 7.466, 20.488], [2.152, 9.045, 20.5], [2.152, 10.575, 18.32], [8.603, 6.016, 22.699], [0.023, 7.491, 24.898], [2.152, 9.068, 24.878], [2.152, 10.553, 22.681], [4.299, 0.001, 18.259], [4.286, 1.459, 20.486], [6.455, 2.968, 20.502], [6.455, 4.49, 18.309], [4.216, 0.022, 22.697], [4.291, 1.462, 24.908], [6.455, 2.982, 24.875], [6.455, 4.472, 22.683], [4.301, 6.076, 18.229], [4.278, 7.466, 20.488], [6.455, 8.95, 20.374], [6.455, 10.581, 18.276], [4.307, 6.016, 22.699], [4.281, 7.491, 24.898], [6.455, 8.984, 24.953], [6.455, 10.55, 22.653], [0.005, -0.066, 27.077], [0.014, 1.456, 29.251], [2.152, 3.002, 29.251], [2.152, 4.474, 27.067], [0.086, 0.003, 31.457], [0.015, 1.481, 33.668], [2.152, 3.086, 33.727], [2.152, 4.464, 31.454], [0.007, 5.996, 27.077], [0.024, 7.482, 29.261], [2.152, 9.061, 29.249], [2.152, 10.56, 27.066], [8.604, 5.999, 31.459], [0.023, 7.502, 33.664], [2.152, 9.135, 33.701], [2.152, 10.541, 31.442], [4.298, -0.066, 27.077], [4.29, 1.455, 29.251], [6.455, 2.975, 29.255], [6.455, 4.471, 27.067], [4.218, 0.003, 31.457], [4.288, 1.481, 33.668], [6.455, 3.055, 33.704], [6.455, 4.459, 31.445], [4.297, 5.996, 27.077], [4.28, 7.482, 29.262], [6.455, 8.973, 29.165], [6.455, 10.569, 27.063], [4.307, 5.999, 31.459], [4.281, 7.502, 33.664], [6.455, 9.041, 33.823], [6.455, 10.534, 31.462]]}, "run_times": ["r²SCAN+rVV10 relaxation of a strained layer in VASP, 2 runs (4 to 32 atoms): 54 to 1,529 s each on 16 vCPUs (AMD EPYC).", "r²SCAN and HSE06 levels of a strained layer in VASP, 2 runs (4 to 32 atoms): 94 to 2,096 s each on 16 vCPUs (AMD EPYC).", "r²SCAN levels of a strained layer, without and with spin–orbit coupling, in VASP, 2 runs (4 to 32 atoms): 46 to 937 s each on 16 vCPUs (AMD EPYC).", "r²SCAN relaxation of the superlattice in VASP (128 atoms): 1,896 s on 60 vCPUs (AMD EPYC)."]}